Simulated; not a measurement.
{"formula": "TaMnIr2", "space_group": "P4/mmm", "property": "magnetic ground state among collinear orders", "method": {"name": "r²SCAN", "program": "dft", "known_error": "On metals of V to Ni other than oxides and halides in our tests, it told rightly whether a magnet has a net moment or is an antiferromagnet in 82 of 96, made strong magnets' net moments 14% too large on average, and gave moments to 13 of 22 that have no magnetic order. Its competing phases and elements may have used any of our builds. Put on one zero, their energies agreed within 0.13 meV per atom in nine of ten, but about one magnetic run in fifty ended in another state."}, "notes": ["The moments are spins alone, and a site's is that within a sphere whose radius is about 0.4 of its atom's shortest bond.", "The values with spin–orbit coupling rest on a further run, with no atom moved and the spins started along c. All the others leave it out.", "Plain r²SCAN's moments in the antiferromagnetic metals that we tested were about right where the measured ones are large, but 1 to 2 μB too high where those are about 2 μB or less. Plain r²SCAN also gives moments, small or large, to many metals that have no magnetic order."], "caution": "Some of these results are doubtful; see the notes after them.", "structure": {"cell": {"a": 4.035, "c": 3.637}, "sites": [["Ta", "1a", 0, 0, 0], ["Mn", "1c", 0.5, 0.5, 0], ["Ir", "2e", 0, 0.5, 0.5]], "relaxed_in": "r²SCAN", "starting_structure": "a calculated one from the Alexandria database"}, "values": {"magnetic_order": "antiferromagnetic", "kind_of_order_is_decided_in_this_method": true, "net_moment_μB_per_formula_unit": 0.0, "site_moments_μB": {"Mn": [3.47, -3.47]}, "with_spin_orbit": {"sizes_of_spin_moments_μB": {"Mn": 3.45}}, "without_it_on_the_same_k_points": {"sizes_of_spin_moments_μB": {"Mn": 3.45}}, "list_of_orders": [{"order": "the ground state's order (spins opposed in none of the Mn–Mn pairs at 3.63 Å and all at 4.05 Å)", "energy_meV_per_magnetic_atom": -64}, {"order": "spins opposed in none of the Mn–Mn pairs at 3.63 Å and half at 4.05 Å", "energy_meV_per_magnetic_atom": -29}, {"order": "parallel spins", "energy_meV_per_magnetic_atom": 0}, {"order": "spins opposed in half of the Mn–Mn pairs at 3.63 Å and half at 4.05 Å", "energy_meV_per_magnetic_atom": 12.5}, {"order": "spins opposed in all of the Mn–Mn pairs at 3.63 Å and none at 4.05 Å", "energy_meV_per_magnetic_atom": 67}]}, "ground_state": {"method": "r²SCAN", "program": "dft", "energy_above_hull_meV_per_atom": 0}, "notes_on_the_results": {"notes": ["By their coarse meshes of k-points, the list's energies can be several meV off.", "Spins are parallel out to 3.64 Å, and opposed in all of the Mn–Mn pairs at 4.04 Å and in all at 5.43 Å. The spins form alternating (110) layers, 2.9 Å apart.", "This is the lowest state found from nine collinear starts. The list's distances and energies, per Mn, are from rougher runs with fewer k-points, on the structure relaxed from parallel spins. With the two compared states relaxed and with the full k-points, this state lies 66 meV per Mn below parallel spins. The list leaves out further states, from +18.1 up."]}}